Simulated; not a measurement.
{"formula": "FePtGaO6", "space_group": "P-31c", "property": "dielectric response", "method": {"name": "PBEsol+U (U = 3.5 eV on Fe and 2.5 eV on Pt) perturbation theory, at 0 K", "program": "dft", "known_error": "In our tests of PBEsol on magnetic insulators, nearly all with a U, the electronic permittivity was typically 17% above the measured one (17 crystals, whose mean errors ran from 5 to 40%), and the static one typically 15% off, mostly too high, and at worst by about 43% (19, many measured at room temperature), but no tested crystal had a moment on a 4d or 5d metal."}, "notes": ["The values leave out spin–orbit coupling.", "The remaining notes are on the crystal's structure and ground state.", "With spin–orbit coupling a gap in r²SCAN+U is usually too narrow, so it needn't be nearer the real one than the gap without.", "The magnetic orders were compared without spin–orbit coupling, which is strong on Pt, and can change which is lowest.", "r²SCAN+U can choose the wrong magnetic order, or give one to a crystal that really has none."], "caution": "The crystal's structure or ground state is in some doubt; see the notes after the results.", "structure": {"cell": {"a": 5.024, "c": 8.572}, "sites": [["Fe", "2b", 0, 0, 0], ["Pt", "2c", "1/3", "2/3", 0.25], ["Ga", "2d", "2/3", "1/3", 0.25], ["O", "12i", 0.0009, 0.3424, 0.1281]], "relaxed_in": "r²SCAN+U (U = 2.5 eV on Fe)", "starting_structure": "a calculated one from the Alexandria database"}, "values": {"static_permittivity": null, "electronic_permittivity": null, "ionic_permittivity": null, "refractive_index": null, "principal_refractive_indices": null, "birefringence": null, "reflectance_below_the_gap": null, "electronic_polarisability_Å3_per_formula_unit": null, "static_permittivity_tensor": null, "electronic_permittivity_tensor": null, "born_charges_e": null, "infrared_active_frequencies_cm-1": null, "permittivity_that_each_adds": null, "other_optical_frequencies_cm-1": null, "highest_polar_longitudinal_frequency_cm-1": null}, "ground_state": {"method": "r²SCAN+U", "program": "dft", "energy_above_hull_meV_per_atom": 143, "magnetic_order": "antiferromagnetic", "kind_of_order_is_decided_in_this_method": false}, "notes_on_the_results": {"notes": ["No permittivity is given. In r²SCAN+U the gap is under 0.3 eV, so the crystal was relaxed again in PBEsol+U, with a U of 3.5 eV on Fe and 2.5 eV on Pt. These results are for that crystal, and the structure that is given is the one from which it began. The new cell is 0.9% smaller. In PBEsol+U the crystal has no gap, so it screens a steady field completely.", "The remaining notes are on the crystal's structure and ground state.", "In its magnetic order, a distortion shifts atoms by up to 0.06 Å, which is averaged out in the structure that is given.", "The crystal has moments on Pt, which has no U, and in our tests on such compounds so narrow a gap in r²SCAN+U was typically a seventh of HSE06's."]}, "run_times": {"this_property": ["PBEsol+U single point, 6 runs (18 atoms, spin-polarised): from 29 s (48 k-points, light settings) to 1.9 min (75 k-points) on 4 vCPUs (Intel Xeon), summing to 5.0 min.", "PBEsol+U search for the lowest filling of the orbitals, 2 runs (18 atoms, 18 k-points, spin-polarised, light settings): 28 to 37 s each on 4 vCPUs (Intel Xeon).", "PBEsol+U relaxation, 2 runs (18 atoms, spin-polarised): 66 s (600 k-points, 2 steps) and 73 s (320 k-points, 8 steps) on 16 vCPUs (Intel Xeon).", "PBEsol+U single point with band energies (18 atoms, 600 k-points, bands at 234 k-points, spin-polarised): 63 s on 16 vCPUs (Intel Xeon).", "Together these used 78 vCPU-minutes."]}}